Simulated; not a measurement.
{"formula": "Sr2GdMoO6", "space_group": "P2_1/c", "property": "orbital make-up of the electronic states", "method": {"name": "r²SCAN+U (U = 2.7 eV on Mo), with Löwdin's projections of the states", "program": "our DFT code", "known_error": "In our tests on eleven compounds of Cr to Ni, VASP's U, which acts on other orbitals than our DFT code's, gave the d states 1 to 9 points more of the valence edge, in one made the lowest empty state another band's, and moved the d states' centre up by up to 0.4 eV and the anion's p down by up to 0.6 in the five where those were compared, while another choice of orbitals often changes a share by 10 to 60% of itself."}, "notes": ["Our DFT code projects the states on free atoms' orbitals, made orthogonal by Löwdin's method, and our own script averages over energy, so counts and shares are approximate.", "A shell's centre is the mean energy of the middle 80% of its filled states, over all its element's atoms, and its marks are the means around their 10% and 90% points. Its count includes its share of the bonds, so a formally empty shell has one too.", "What a shell has below the lowest energy that is counted, as in the 2s bands of N, O and F, is left out, so its count can be short.", "r²SCAN puts Gd's filled 4f states about 3 eV too high, and its empty ones too low.", "Energies are from the valence-band top, and states are counted down to −12 eV. A shell may have gaps between its marks, so its centre is a mean and needn't be a level. Weight in a distant band can pull a mark far out, and the centre too.", "The U lowers the filled states of the shell that it acts on and raises the empty ones, so these figures depend on its size.", "The shares of the highest filled and the lowest empty state are means over any states that are degenerate with them. Those within 0.3 eV can differ, since a flatter band nearby can outweigh that state.", "The rest of the states lies in shells that aren't named, such as most elements' outer s, or in no orbital, as between the atoms. Most metals' empty p shells aren't projected on, so their neighbours' counts and shares take in part of that weight.", "The empty d shell of Sr is projected on for the shares, and not for the counts.", "The d shells of Sr and Gd are wide enough to take in part of the neighbours' states, so their weight in the filled states can be too high.", "These states are calculated without spin–orbit coupling, which would split Gd 4f.", "The remaining notes are on the crystal's structure and ground state.", "The gap in r²SCAN+U may be too narrow, but a U on Mo or W can also open a gap in a crystal that is really a metal.", "r²SCAN+U can choose the wrong magnetic order, or give one to a crystal that really has none."], "caution": "The crystal's structure or ground state is in some doubt; see the notes after the results.", "values": {"filled_shells": {"Gd 5d": {"electrons_per_atom": 1.3, "centre_eV": -3.89, "lower_mark_eV": -5.6, "upper_mark_eV": -2.3}, "Gd 4f": {"electrons_per_atom": 7.1, "centre_eV": -3.33, "lower_mark_eV": -3.9, "upper_mark_eV": -2.5}, "Mo 4d": {"electrons_per_atom": 3.5, "centre_eV": -4.82, "lower_mark_eV": -5.9, "upper_mark_eV": -0.9}, "O 2p": {"electrons_per_atom": 5.0, "centre_eV": -3.35, "lower_mark_eV": -5.3, "upper_mark_eV": -2.0}}, "shares_within_0.3_eV_of_the_valence_band_top_percent": {"Mo 4d": 46, "O 2p": 43, "Gd 5d": 3, "Sr 4d": 3, "Gd 4f": 1, "the rest": 4}, "shares_within_0.3_eV_of_the_conduction_band_bottom_percent": {"Mo 4d": 65, "O 2p": 18, "Gd 5d": 9, "Sr 4d": 4, "Gd 4f": 1, "the rest": 3}, "shares_of_the_highest_filled_state_percent": {"Mo 4d": 45, "O 2p": 45, "Sr 4d": 4, "Gd 4f": 1, "the rest": 4}, "shares_of_the_lowest_empty_state_percent": {"Mo 4d": 68, "O 2p": 12, "Gd 5d": 12, "Sr 4d": 5, "the rest": 2}}, "structure": {"cell": {"a": 5.849, "b": 5.948, "c": 10.002, "beta": 125.39}, "sites": [["Sr", "4e", 0.2657, 0.0386, 0.7504], ["Gd", "2a", 0, 0, 0], ["Mo", "2d", 0.5, 0, 0.5], ["O", "4e", 0.1866, 0.023, 0.2744], ["O", "4e", 0.2761, 0.7022, 0.0453], ["O", "4e", 0.3518, 0.2299, 0.0508]], "relaxed_in": "r²SCAN+U (U = 2.7 eV on Mo)", "starting_structure": "a calculated one from the Materials Project"}, "ground_state": {"method": "r²SCAN+U", "program": "our DFT code", "energy_above_hull_meV_per_atom": 10, "magnetic_order": "antiferromagnetic"}, "notes_on_the_results": {"notes": ["The remaining notes are on the crystal's structure and ground state.", "The electrons with a U may settle in several states, and this is the lowest that a search found in this cell."]}, "run_times": {"this_property": ["Our DFT code, r²SCAN+U single point with density of states, 2 runs (40 atoms, 48 k-points, 448-point k-mesh for the density of states, spin-polarised): 6.0 to 8.7 min each on 16 vCPUs (AMD EPYC).", "Of these, the runs added for the analysis of the shells (methods run: r²SCAN+U) used 97 vCPU-minutes.", "Of these, the runs added for the analysis of the band edges (methods run: r²SCAN+U) used 2.3 vCPU-hours.", "A calculation may also rest on runs that weren't added for it."]}}